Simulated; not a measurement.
{"material": "TaMoN on O-terminated diamond(001)", "family": "contacts to diamond", "design": {"semiconductor": "diamond", "face": "(001)", "contact": "TaMoN", "termination": "O"}, "name": "TaMoN on O-terminated diamond(001)", "semiconductor": "diamond", "semiconductor_face": "(001)", "contact": "TaMoN", "contact_structure": "relaxed from COD 1525430", "contact_space_group": "P4/nmm", "spin": "none, so any magnetic order is left out", "terminating_element": "O", "segregated_element": null, "method": "Periodic cells of alternating semiconductor and contact, each with two interfaces and its own orientation of the contact, which takes the strain. The learned potential PET-MAD chose each cell's endings and arrangement. Our DFT code then relaxed all but the semiconductor's middle in r²SCAN (PAW, 480 eV). A barrier joins r²SCAN's Fermi level to the bulk's HSE06 band edges through the electrostatic potential in that middle, with spin–orbit coupling in the valence edge. It and the interface energy are means of the cell's two interfaces. The interface energy is against the bulk semiconductor and the strained contact, whose strain energy is the learned potential's, at the chemical potentials given, which are in the middle of any range that is left free, and against the pure element for any added atoms. That with no reservoir has each cell at the potentials that favour it least, of those that the two crystals allow. A relaxation has settled once its forces are under 0.12 eV/Å and the next step promises under 0.03 eV, or once they are under 0.35 eV/Å and two steps have gained under 0.03 eV.", "check_against_measurements": {"summary": "This method failed its comparison with measurements on such contacts. Against published hole barriers of 38 contacts on bare or terminated diamond, it was 0.62 eV off (root mean square), and 0.31 eV too high on average. The difference between two contacts or terminations was 0.66 eV off, which ties with the 0.67 eV of predicting none. Compounds and interface energies are unchecked. That comparison came before terminated faces were made to keep their order, and a rerun of most of those cases was no better. The calculated gap is 5.30 eV, against a measured 5.47 (as quoted by Baumann and Nemanich, Journal of Applied Physics 83, 2072, 1998). So these values are this method's, and aren't known to be a real contact's.", "properties": {}}, "notes": ["with one cell, the barrier is that of the arrangement found, and another search could give a different one", "the interface energy includes the added atoms' binding, against their own gas or crystal, so it can be negative", "every interface is clean and at 0 K; the search lets the outer 3 to 4 Å of each crystal mix, which for a reactive metal can take up most or all of the contact, as that may be only 11 Å thick", "the search is short and can miss the lowest arrangement, and the barriers have no image lowering or band bending", "the k-mesh is shifted to leave out the zone's centre, so states at a band's very edge aren't sampled; a negative barrier means that the Fermi level lies in the band, and its size is rough", "VASP supplied the band edges' small steps from the k-mesh to the true extrema, and the spin–orbit shift", "each face has one terminating atom for each of its outer atoms, and the search favoured arrangements that keep that layer on it under the contact"], "caution": "Some of these results are doubtful; see the notes after them.", "electron_barrier_eV": 3.38, "hole_barrier_eV": 1.92, "hse06_band_gap_eV": 5.3, "interface_energy_J_per_m2": -3.97, "interface_energy_with_no_reservoir_J_per_m2": -2.57, "values_are": "means over the cells", "cells_without_a_result": 0, "barrier_standard_error_eV": 0.52, "barrier_standard_error_is": "from the 0.52 eV by which such a contact's cells usually scatter", "chemical_potentials_against_the_elements_eV": {"C": 0.0, "Ta": -0.89, "Mo": -0.89, "N": -0.89}, "cells": [{"contact_face": "(001)", "contact_strains_percent": [3.5, 3.5], "area_angstrom2": 50.7, "formula": "C136Mo20N30O16Ta30", "electron_barrier_eV": 3.38, "hole_barrier_eV": 1.92, "interface_energy_J_per_m2": -3.97, "rough_electron_barriers_at_the_semiconductors_upper_and_lower_faces_from_the_field_in_its_middle_eV": [3.5, 3.25], "k_mesh": [4, 4, 1], "largest_force_eV_per_angstrom": 0.378, "relaxation_settled": false, "thickest_mixed_layer_angstrom": 0.0, "contact_atoms": 80, "contact_atoms_over_3.6_angstrom_from_the_semiconductors": 64, "structure_from_the_learned_potential": {"lattice_angstrom": [[5.035, 5.035, 0.0], [-5.035, 5.035, 0.0], [-1.892, 3.388, 37.79]], "species": ["Ta", "Ta", "Ta", "Ta", "Ta", "N", "N", "N", "N", "N", "N", "N", "N", "N", "N", "Ta", "Ta", "Ta", "Ta", "Ta", "O", "O", "O", "O", "O", "O", "O", "O", "C", "C", "C", "C", "C", "C", "C", "C", "C", "C", "C", "C", "C", "C", "C", "C", "C", "C", "C", "C", "C", "C", "C", "C", "C", "C", "C", "C", "C", "C", "C", "C", "C", "C", "C", "C", "C", "C", "C", "C", "C", "C", "C", "C", "C", "C", "C", "C", "C", "C", "C", "C", "C", "C", "C", "C", "C", "C", "C", "C", "C", "C", "C", "C", "C", "C", "C", "C", "C", "C", "C", "C", "C", "C", "C", "C", "C", "C", "C", "C", "C", "C", "C", "C", "C", "C", "C", "C", "C", "C", "C", "C", "C", "C", "C", "C", "C", "C", "C", "C", "C", "C", "C", "C", "C", "C", "C", "C", "C", "C", "C", "C", "C", "C", "C", "C", "C", "C", "C", "C", "C", "C", "C", "C", "C", "C", "C", "C", "C", "C", "C", "C", "C", "C", "C", "C", "O", "O", "O", "O", "O", "O", "O", "O", "Ta", "Ta", "Ta", "Ta", "Ta", "N", "N", "N", "N", "N", "N", "N", "N", "N", "N", "Ta", "Ta", "Ta", "Ta", "Ta", "Mo", "Mo", "Mo", "Mo", "Mo", "Mo", "Mo", "Mo", "Mo", "Mo", "Ta", "Ta", "Ta", "Ta", "Ta", "N", "N", "N", "N", "N", "N", "N", "N", "N", "N", "Ta", "Ta", "Ta", "Ta", "Ta", "Mo", "Mo", "Mo", "Mo", "Mo", "Mo", "Mo", "Mo", "Mo", "Mo"], "cartesian_positions_angstrom": [[4.018, 4.457, -12.478], [1.062, 5.523, -12.45], [-2.002, 6.492, -12.451], [-0.006, 2.497, -12.441], [-3.051, 3.58, -12.438], [0.021, 7.486, -12.159], [1.971, 3.479, -12.1], [3.094, 6.516, -12.068], [-4.051, 5.583, -12.065], [-1.022, 4.476, -11.984], [3.877, 4.206, -10.387], [1.242, 5.679, -10.378], [-3.303, 3.782, -10.37], [-1.895, 6.518, -10.311], [0.042, 2.474, -10.268], [-0.046, 7.46, -10.053], [1.896, 3.72, -9.898], [3.277, 6.141, -9.883], [-3.736, 5.8, -9.788], [-1.353, 4.049, -9.791], [-1.946, 2.532, -8.476], [-0.104, 0.314, -8.401], [-0.126, 4.805, -8.386], [2.459, 5.028, -8.337], [-2.554, 4.972, -8.328], [0.774, 7.571, -8.222], [1.615, 2.5, -8.202], [-1.296, 7.553, -7.897], [-0.079, 7.556, -7.177], [-2.486, 7.539, -7.168], [4.606, 5.091, -7.076], [-0.451, 4.995, -7.069], [2.952, 5.026, -7.049], [-1.921, 2.521, -7.031], [-2.101, 5.032, -7.026], [-0.429, 2.522, -6.798], [-0.032, 6.288, -6.288], [-0.029, 8.82, -6.29], [-2.49, 6.291, -6.246], [2.55, 3.772, -6.256], [2.617, 6.29, -6.258], [-2.419, 3.776, -6.238], [-0.057, 3.772, -6.188], [-0.063, 1.268, -6.183], [1.272, 6.291, -5.43], [-3.764, 3.777, -5.427], [1.258, 3.795, -5.389], [-3.782, 6.276, -5.388], [-1.247, 6.328, -5.318], [-1.252, 8.779, -5.322], [-1.267, 3.792, -5.234], [3.763, 6.28, -5.235], [1.26, 7.552, -4.501], [1.267, 5.042, -4.485], [-3.77, 5.029, -4.483], [1.261, 2.516, -4.478], [-1.252, 7.553, -4.433], [3.773, 5.016, -4.419], [-1.261, 5.054, -4.416], [-1.265, 2.52, -4.391], [0.0, 0.0, -3.561], [0.0, 2.518, -3.561], [-2.518, 2.518, -3.561], [-2.518, 5.036, -3.561], [2.518, 2.518, -3.561], [2.518, 5.036, -3.561], [0.0, 5.036, -3.561], [0.0, 7.553, -3.561], [0.0, 1.259, -2.67], [0.0, 3.777, -2.67], [-2.518, 3.777, -2.67], [-2.518, 6.294, -2.67], [2.518, 3.777, -2.67], [2.518, 6.294, -2.67], [0.0, 6.294, -2.67], [0.0, 8.812, -2.67], [-3.777, 3.777, -1.78], [1.259, 1.259, -1.78], [-1.259, 1.259, -1.78], [-1.259, 3.777, -1.78], [-1.259, 6.294, -1.78], [3.777, 3.777, -1.78], [1.259, 3.777, -1.78], [1.259, 6.294, -1.78], [-3.777, 5.036, -0.89], [1.259, 2.518, -0.89], [-1.259, 2.518, -0.89], [-1.259, 5.036, -0.89], [-1.259, 7.553, -0.89], [3.777, 5.036, -0.89], [1.259, 5.036, -0.89], [1.259, 7.553, -0.89], [-2.518, 2.518, 0.0], [-2.518, 5.036, 0.0], [0.0, 0.0, 0.0], [0.0, 2.518, 0.0], [0.0, 5.036, 0.0], [0.0, 7.553, 0.0], [2.518, 2.518, 0.0], [2.518, 5.036, 0.0], [-2.518, 3.777, 0.89], [-2.518, 6.294, 0.89], [0.0, 1.259, 0.89], [0.0, 3.777, 0.89], [0.0, 6.294, 0.89], [0.0, 8.812, 0.89], [2.518, 3.777, 0.89], [2.518, 6.294, 0.89], [-1.259, 1.259, 1.78], [-1.259, 3.777, 1.78], [-3.777, 3.777, 1.78], [1.259, 1.259, 1.78], [1.259, 3.777, 1.78], [1.259, 6.294, 1.78], [-1.259, 6.294, 1.78], [3.777, 3.777, 1.78], [-1.259, 2.518, 2.67], [-1.259, 5.036, 2.67], [-3.777, 5.036, 2.67], [1.259, 2.518, 2.67], [1.259, 5.036, 2.67], [1.259, 7.553, 2.67], [-1.259, 7.553, 2.67], [3.777, 5.036, 2.67], [0.0, 0.0, 3.561], [0.0, 2.518, 3.561], [-2.518, 2.518, 3.561], [-2.518, 5.036, 3.561], [2.518, 2.518, 3.561], [2.518, 5.036, 3.561], [0.0, 5.036, 3.561], [0.0, 7.553, 3.561], [0.008, 6.293, 4.396], [-2.524, 6.291, 4.404], [2.516, 6.291, 4.412], [-0.006, 1.263, 4.416], [0.006, 3.769, 4.499], [0.001, 8.811, 4.49], [2.513, 3.782, 4.5], [-2.512, 3.788, 4.493], [1.256, 6.298, 5.258], [3.767, 6.283, 5.277], [-1.25, 6.293, 5.238], [-3.78, 6.295, 5.275], [3.773, 3.774, 5.418], [1.258, 3.784, 5.442], [1.261, 8.82, 5.41], [-1.249, 3.771, 5.42], [-1.258, 7.462, 6.204], [1.278, 2.438, 6.265], [1.266, 7.476, 6.209], [1.244, 5.137, 6.253], [-1.26, 2.432, 6.245], [3.773, 5.111, 6.272], [-1.239, 5.119, 6.216], [-3.78, 5.113, 6.246], [-2.458, 7.031, 7.097], [-2.503, 5.413, 6.984], [2.494, 5.422, 7.056], [0.01, 2.114, 7.035], [0.003, 7.206, 6.988], [2.503, 7.095, 7.093], [-0.01, 0.493, 7.108], [-0.01, 5.541, 7.098], [-2.261, 7.198, 8.462], [-2.509, 4.85, 8.221], [-0.013, 7.996, 8.107], [2.421, 4.795, 8.294], [0.03, 2.672, 8.289], [2.428, 7.464, 8.399], [-0.052, 5.236, 8.463], [-0.084, 0.304, 8.498], [1.375, 4.88, 9.929], [-0.363, 8.751, 9.791], [0.084, 1.831, 10.002], [-1.774, 5.661, 9.78], [2.242, 7.83, 10.246], [1.824, 2.976, 10.485], [-3.778, 4.867, 10.476], [-0.898, 3.8, 10.46], [0.204, 6.802, 10.446], [3.171, 5.876, 10.52], [-1.89, 5.899, 12.213], [-0.862, 8.857, 12.193], [0.1, 1.818, 12.294], [1.119, 4.896, 12.293], [-2.878, 2.839, 12.358], [2.104, 2.868, 12.528], [-3.892, 4.876, 12.606], [3.178, 5.804, 12.621], [0.086, 6.871, 12.581], [-0.876, 3.901, 12.597], [0.134, 1.846, 14.432], [-0.877, 8.879, 14.399], [-1.888, 5.876, 14.408], [-2.895, 2.845, 14.444], [1.138, 4.859, 14.439], [-3.901, 4.863, 15.894], [0.122, 6.874, 15.89], [-0.879, 3.858, 15.897], [3.152, 5.863, 15.896], [2.146, 2.846, 15.888], [0.131, 1.843, 17.705], [-0.876, 8.896, 17.698], [-1.883, 5.875, 17.7], [-2.889, 2.855, 17.708], [1.138, 4.866, 17.706], [-3.896, 4.866, 18.042], [0.134, 6.88, 18.038], [-0.876, 3.857, 18.044], [3.149, 5.874, 18.041], [2.142, 2.851, 18.039], [0.128, 1.843, 19.919], [-0.877, 8.896, 19.916], [-1.882, 5.874, 19.921], [-2.89, 2.851, 19.915], [1.137, 4.869, 19.918], [-3.899, 4.869, 20.25], [0.128, 6.884, 20.247], [-0.878, 3.861, 20.252], [3.151, 5.873, 20.246], [2.144, 2.854, 20.253], [0.133, 1.847, 22.066], [-0.881, 8.891, 22.063], [-1.892, 5.878, 22.068], [-2.895, 2.858, 22.057], [1.134, 4.863, 22.062], [-3.895, 4.868, 23.544], [0.12, 6.878, 23.524], [-0.879, 3.87, 23.533], [3.153, 5.87, 23.507], [2.138, 2.847, 23.572]]}, "structure_relaxed_in_r2scan": {"lattice_angstrom": [[5.035, 5.035, 0.0], [-5.035, 5.035, 0.0], [-1.869, 3.391, 37.869]], "species": ["Ta", "Ta", "Ta", "Ta", "Ta", "N", "N", "N", "N", "N", "N", "N", "N", "N", "N", "Ta", "Ta", "Ta", "Ta", "Ta", "O", "O", "O", "O", "O", "O", "O", "O", "C", "C", "C", "C", "C", "C", "C", "C", "C", "C", "C", "C", "C", "C", "C", "C", "C", "C", "C", "C", "C", "C", "C", "C", "C", "C", "C", "C", "C", "C", "C", "C", "C", "C", "C", "C", "C", "C", "C", "C", "C", "C", "C", "C", "C", "C", "C", "C", "C", "C", "C", "C", "C", "C", "C", "C", "C", "C", "C", "C", "C", "C", "C", "C", "C", "C", "C", "C", "C", "C", "C", "C", "C", "C", "C", "C", "C", "C", "C", "C", "C", "C", "C", "C", "C", "C", "C", "C", "C", "C", "C", "C", "C", "C", "C", "C", "C", "C", "C", "C", "C", "C", "C", "C", "C", "C", "C", "C", "C", "C", "C", "C", "C", "C", "C", "C", "C", "C", "C", "C", "C", "C", "C", "C", "C", "C", "C", "C", "C", "C", "C", "C", "C", "C", "C", "C", "O", "O", "O", "O", "O", "O", "O", "O", "Ta", "Ta", "Ta", "Ta", "Ta", "N", "N", "N", "N", "N", "N", "N", "N", "N", "N", "Ta", "Ta", "Ta", "Ta", "Ta", "Mo", "Mo", "Mo", "Mo", "Mo", "Mo", "Mo", "Mo", "Mo", "Mo", "Ta", "Ta", "Ta", "Ta", "Ta", "N", "N", "N", "N", "N", "N", "N", "N", "N", "N", "Ta", "Ta", "Ta", "Ta", "Ta", "Mo", "Mo", "Mo", "Mo", "Mo", "Mo", "Mo", "Mo", "Mo", "Mo"], "cartesian_positions_angstrom": [[3.998, 4.562, -12.517], [0.962, 5.586, -12.494], [-2.067, 6.58, -12.475], [-0.037, 2.561, -12.469], [-3.074, 3.633, -12.474], [-0.05, 7.602, -12.13], [1.951, 3.564, -12.107], [3.006, 6.595, -12.122], [-4.084, 5.635, -12.062], [-1.042, 4.571, -12.03], [3.927, 4.467, -10.397], [1.075, 5.671, -10.395], [-3.179, 3.756, -10.383], [-2.026, 6.651, -10.319], [-0.006, 2.532, -10.263], [-0.217, 7.672, -10.028], [1.91, 3.654, -9.939], [2.971, 6.259, -10.006], [-3.829, 5.791, -9.785], [-1.23, 4.193, -9.845], [-1.96, 2.518, -8.501], [0.036, 0.21, -8.326], [-0.093, 4.828, -8.358], [2.492, 5.023, -8.372], [-2.477, 5.015, -8.374], [0.748, 7.579, -8.232], [1.604, 2.512, -8.204], [-1.292, 7.558, -7.886], [-0.077, 7.558, -7.166], [-2.497, 7.552, -7.171], [4.637, 5.076, -7.054], [-0.45, 5.002, -7.057], [2.962, 5.023, -7.076], [-1.91, 2.51, -7.074], [-2.093, 5.038, -7.048], [-0.409, 2.518, -6.856], [-0.029, 6.288, -6.282], [-0.029, 8.817, -6.271], [-2.495, 6.296, -6.261], [2.547, 3.776, -6.262], [2.626, 6.285, -6.273], [-2.422, 3.77, -6.262], [-0.074, 3.776, -6.18], [-0.065, 1.264, -6.171], [1.28, 6.292, -5.435], [-3.76, 3.776, -5.426], [1.253, 3.797, -5.395], [-3.78, 6.283, -5.386], [-1.256, 6.33, -5.317], [-1.257, 8.778, -5.315], [-1.271, 3.787, -5.24], [3.769, 6.282, -5.24], [1.265, 7.552, -4.502], [1.266, 5.042, -4.49], [-3.769, 5.032, -4.486], [1.262, 2.522, -4.482], [-1.255, 7.553, -4.43], [3.771, 5.017, -4.419], [-1.264, 5.054, -4.419], [-1.267, 2.518, -4.394], [0.0, 0.0, -3.561], [0.0, 2.518, -3.561], [-2.518, 2.518, -3.561], [-2.518, 5.036, -3.561], [2.518, 2.518, -3.561], [2.518, 5.036, -3.561], [0.0, 5.036, -3.561], [0.0, 7.553, -3.561], [0.0, 1.259, -2.67], [0.0, 3.777, -2.67], [-2.518, 3.777, -2.67], [-2.518, 6.294, -2.67], [2.518, 3.777, -2.67], [2.518, 6.294, -2.67], [0.0, 6.294, -2.67], [0.0, 8.812, -2.67], [-3.777, 3.777, -1.78], [1.259, 1.259, -1.78], [-1.259, 1.259, -1.78], [-1.259, 3.777, -1.78], [-1.259, 6.294, -1.78], [3.777, 3.777, -1.78], [1.259, 3.777, -1.78], [1.259, 6.294, -1.78], [-3.777, 5.036, -0.89], [1.259, 2.518, -0.89], [-1.259, 2.518, -0.89], [-1.259, 5.036, -0.89], [-1.259, 7.553, -0.89], [3.777, 5.036, -0.89], [1.259, 5.036, -0.89], [1.259, 7.553, -0.89], [-2.518, 2.518, 0.0], [-2.518, 5.036, 0.0], [0.0, 0.0, 0.0], [0.0, 2.518, 0.0], [0.0, 5.036, 0.0], [0.0, 7.553, 0.0], [2.518, 2.518, 0.0], [2.518, 5.036, 0.0], [-2.518, 3.777, 0.89], [-2.518, 6.294, 0.89], [0.0, 1.259, 0.89], [0.0, 3.777, 0.89], [0.0, 6.294, 0.89], [0.0, 8.812, 0.89], [2.518, 3.777, 0.89], [2.518, 6.294, 0.89], [-1.259, 1.259, 1.78], [-1.259, 3.777, 1.78], [-3.777, 3.777, 1.78], [1.259, 1.259, 1.78], [1.259, 3.777, 1.78], [1.259, 6.294, 1.78], [-1.259, 6.294, 1.78], [3.777, 3.777, 1.78], [-1.259, 2.518, 2.67], [-1.259, 5.036, 2.67], [-3.777, 5.036, 2.67], [1.259, 2.518, 2.67], [1.259, 5.036, 2.67], [1.259, 7.553, 2.67], [-1.259, 7.553, 2.67], [3.777, 5.036, 2.67], [0.0, 0.0, 3.561], [0.0, 2.518, 3.561], [-2.518, 2.518, 3.561], [-2.518, 5.036, 3.561], [2.518, 2.518, 3.561], [2.518, 5.036, 3.561], [0.0, 5.036, 3.561], [0.0, 7.553, 3.561], [0.002, 6.29, 4.397], [-2.52, 6.288, 4.404], [2.519, 6.292, 4.405], [-0.004, 1.263, 4.419], [-0.004, 3.771, 4.505], [0.004, 8.813, 4.495], [2.508, 3.785, 4.497], [-2.506, 3.785, 4.5], [1.261, 6.295, 5.249], [3.765, 6.292, 5.276], [-1.256, 6.284, 5.238], [-3.776, 6.293, 5.273], [3.769, 3.779, 5.405], [1.252, 3.788, 5.439], [1.269, 8.818, 5.418], [-1.252, 3.777, 5.446], [-1.261, 7.466, 6.179], [1.28, 2.448, 6.258], [1.264, 7.474, 6.2], [1.249, 5.133, 6.254], [-1.26, 2.439, 6.264], [3.769, 5.109, 6.257], [-1.24, 5.123, 6.245], [-3.785, 5.112, 6.262], [-2.456, 7.062, 7.072], [-2.508, 5.436, 7.027], [2.5, 5.426, 7.056], [0.021, 2.112, 7.055], [-0.006, 7.209, 6.963], [2.493, 7.095, 7.096], [-0.032, 0.499, 7.102], [0.001, 5.567, 7.104], [-2.254, 7.278, 8.434], [-2.536, 4.925, 8.285], [-0.002, 8.034, 8.052], [2.432, 4.768, 8.295], [0.069, 2.631, 8.325], [2.411, 7.477, 8.389], [-0.032, 5.295, 8.465], [-0.17, 0.273, 8.473], [1.258, 5.045, 10.036], [-1.078, 8.677, 9.487], [-0.068, 1.711, 10.025], [-1.767, 5.669, 9.906], [2.036, 8.012, 10.19], [2.126, 3.207, 10.439], [-3.853, 5.003, 10.466], [-0.953, 3.855, 10.417], [-0.009, 7.017, 10.401], [3.154, 5.919, 10.455], [-1.906, 5.973, 12.172], [-0.885, 9.02, 12.263], [0.089, 1.95, 12.199], [1.075, 5.029, 12.195], [-2.942, 2.944, 12.264], [2.141, 2.995, 12.524], [-3.934, 4.991, 12.575], [3.161, 5.904, 12.597], [0.014, 7.029, 12.566], [-0.894, 3.965, 12.571], [0.102, 1.946, 14.39], [-0.91, 8.982, 14.433], [-1.919, 5.957, 14.384], [-2.92, 2.94, 14.389], [1.103, 4.967, 14.379], [-3.929, 4.957, 15.885], [0.098, 6.962, 15.883], [-0.905, 3.95, 15.879], [3.121, 5.966, 15.886], [2.111, 2.941, 15.885], [0.098, 1.93, 17.702], [-0.905, 8.979, 17.703], [-1.915, 5.957, 17.7], [-2.918, 2.935, 17.702], [1.107, 4.95, 17.701], [-3.926, 4.95, 18.053], [0.101, 6.963, 18.052], [-0.906, 3.943, 18.048], [3.123, 5.955, 18.052], [2.115, 2.935, 18.051], [0.101, 1.931, 19.928], [-0.905, 8.977, 19.93], [-1.913, 5.956, 19.932], [-2.92, 2.933, 19.928], [1.106, 4.948, 19.931], [-3.93, 4.951, 20.268], [0.103, 6.963, 20.27], [-0.909, 3.938, 20.269], [3.124, 5.953, 20.266], [2.114, 2.934, 20.27], [0.101, 1.93, 22.09], [-0.906, 8.976, 22.091], [-1.916, 5.957, 22.098], [-2.92, 2.936, 22.09], [1.11, 4.946, 22.096], [-3.925, 4.947, 23.579], [0.096, 6.958, 23.582], [-0.901, 3.949, 23.581], [3.124, 5.95, 23.567], [2.114, 2.927, 23.595]]}}], "notes_on_the_results": {"notes": ["the relaxation of cell 1 stopped before it had settled, so those values aren't a fully relaxed interface's", "the search could add or remove atoms at the chemical potentials given, as if from a reservoir, and the interface energy includes what that gained; had the two crystals been their only source, with pure elements left over, the same cells would give −2.57 J/m², or less if those elements reacted in turn"]}, "run_times": ["structure search with the learned potential PET-MAD (232 atoms): 1,490 s on 16 vCPUs (AMD EPYC).", "r²SCAN relaxation in our DFT code (232 atoms): 900 s on 16 vCPUs (Intel Xeon).", "r²SCAN single point in our DFT code (232 atoms): 808 s on 16 vCPUs (Intel Xeon)."]}